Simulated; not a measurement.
{"material": "amorphous Si₄O₅N₂", "defect": "Nb in place of Si", "method": "These results are calculated by density functional theory, in the hybrid HSE06 unless a key names another functional. The film is modelled by 6 periodic cells, with no surface, which were chosen from 32 for a low energy, a wide gap and few dangling bonds. First learned NEP potentials quenched them from the melt at about 4 K/ps and a chosen density, with springs against gas molecules, and the learned PET-MAD-S 1.6 annealed those. r²SCAN then aged each by keeping whichever of over 100 local disturbances lowered it, and r²SCAN+rVV10 relaxed it to zero stress. Plain r²SCAN then relaxed its atoms once more. Each site is a random Si atom of a cell. The film only relaxes about the defect, and isn't melted or annealed with it, so an impurity that was there during growth may be bonded otherwise. Our plane-wave PAW DFT code relaxed each charge at fixed volume and spin, first in r²SCAN (500 eV) from distorted starts and from the neighbouring charges' structures, and then in HSE06 (450 eV) from the best of those, at the k-point (¼, ¼, ¼), with Γ too for the band edges. Spin–orbit coupling and zero-point motion are left out. Charged cells have Kumagai and Oba's correction, and vertical levels that of Gake et al., both in our own code, with the film's dielectric constants from perturbation theory in r²SCAN, at Γ in one to three of its cells.", "known_error": "In our tests, mostly on vacancies, H and main-group guests in oxides and nitrides, a site's thermodynamic level in HSE06 moved by 0.05 eV in VASP at the same structures (root mean square), by 0.2 in a cell four times as large, and by 0.2 with 60% more starts, which moved a mean of six sites by 0.1. Most hardly moved, and a few by 1 eV or more. Those starts moved HSE06's vertical levels by 0.4 eV, and formation energies in both HSE06 and r²SCAN by 0.2, apart from two sites in Si₃N₄. Where we compared them, HSE06's gaps of such cells lay from about 1.5 eV under measured ones (SiO₂ and AlN) to about 1 over (Nb₂O₅), so whether a level near an edge is in a real film's gap isn't settled.", "check_against_measurements": "We found no measured level of an identified defect in an amorphous nitride. In HSE06, eleven vertical levels in amorphous oxides were 0.9 eV from measured absorption, photoemission and detrapping energies (root mean square), which misses our bar of 0.6, though an absorption also has the attraction that these leave out. The error in a change was 1.2 eV, against 2.1 for predicting none. HSE06's thermodynamic levels in two silicate glasses failed against redox potentials in melts: under 80% of pairs were in order, and changes were worse than predicting none. A melt compensates each charge and these cells don't, and the errors follow the defect's charge, by about 1 eV for each unit.", "warnings": ["Some of these results are doubtful; see the notes after them."], "definitions": "A level is the Fermi level at which two relaxed charges are equal in energy, whatever barrier lies between them. A vertical level keeps the atoms of its first charge, and has no attraction between electron and hole. Each method's edges are its own highest filled and lowest empty levels of the same cell with nothing added. They can be tail states, and they and the film's own traps can lie on the miscoordinated atoms that a fast quench leaves. U is the level at which a charge gains an electron less that at which it loses one. It is given only at sites where every carrier is on or beside the defect, and the spin on the Nb changes in both steps with no bond between anions made or broken, so its mean needn't be the difference of the mean levels. A carrier counts as spread if under about half of it lies in a sphere of 15 atoms' volume. So small a cell can't hold a shallow, hydrogen-like state. A state with no unpaired electron is spin-restricted. Each method has its own state of each charge, which is the lowest that it found, except that one with a spread carrier has to be 0.7 eV lower to count, and one with a carrier trapped elsewhere 0.5 eV. Charges that weren't tried can be lower, as the film itself can trap further carriers. A bond is any contact within 0.45 Å of the covalent radii's sum that no third atom bridges at over 80°. Formation energies have the Fermi level at the method's own valence edge, and exchange atoms with bcc Nb and Si. They leave out what the glass itself gained, where undoing the defect shows a gain. If the Nb held all the change, its formal valence would be the charge plus 4. An atom's spin or share is that in its Voronoi cell.", "charges_tried": ["+1", "0", "−1"], "site": "2 of 6", "place_angstrom": [9.06, 3.33, 7.1], "bonds_of_the_Si_that_was_there_in_r2scan": "O at 1.60, O at 1.62, O at 1.64, N at 1.68 Å", "the_host_cells_atoms_by_number_of_bonds_in_r2scan": {"N": {"3": 20}, "O": {"2": 50}, "Si": {"4": 40}}, "structure_before_relaxing_made_from_the_r2scan_host": {"lattice_angstrom": [[11.634, -0.256, 0.171], [-0.246, 10.845, -0.217], [0.17, -0.221, 11.274]], "positions_angstrom": {"N1": [8.32, 10.47, 7.7], "N2": [6.98, 2.44, 10.48], "N3": [9.08, 9.71, 2.35], "N4": [3.96, 1.21, 9.97], "N5": [8.33, 8.08, 0.65], "N6": [2.62, 1.89, 1.25], "N7": [1.81, 10.09, 5.14], "N8": [1.41, 1.36, 3.61], "N9": [5.89, -0.08, 9.21], "N10": [10.74, 10.32, 4.77], "N11": [5.42, 3.19, 5.36], "N12": [10.48, 3.26, 8.0], "N13": [1.07, 9.55, 2.85], "N14": [8.21, -0.28, 4.99], "N15": [11.22, 9.08, 0.45], "N16": [10.86, 7.43, 2.22], "N17": [5.6, 4.95, 9.58], "N18": [10.18, 1.37, 3.58], "N19": [5.34, 3.08, 8.09], "N20": [-0.11, 7.8, 4.72], "O21": [5.24, 10.31, 4.9], "O22": [11.15, 0.43, 7.83], "O23": [4.52, 2.61, 2.85], "O24": [7.87, 3.74, 8.15], "O25": [1.38, 0.36, 10.49], "O26": [5.9, 7.86, 4.61], "O27": [11.75, 2.07, 5.91], "O28": [9.12, 4.36, 5.88], "O29": [1.71, 5.86, 5.17], "O30": [5.25, 1.02, 0.85], "O31": [6.88, 5.55, 5.53], "O32": [10.81, 0.75, 0.96], "O33": [8.95, 2.41, 1.3], "O34": [11.31, 6.09, 7.1], "O35": [4.63, 5.37, 6.89], "O36": [10.32, 8.5, 7.99], "O37": [0.43, 4.8, 9.52], "O38": [9.09, 1.88, 6.39], "O39": [10.16, 10.27, 9.82], "O40": [7.41, 8.49, 9.22], "O41": [11.44, 5.17, 3.67], "O42": [3.54, 6.33, 0.11], "O43": [1.93, 2.99, 10.53], "O44": [6.6, 1.35, 3.65], "O45": [4.68, 5.6, 4.21], "O46": [3.8, 8.44, 5.98], "O47": [1.3, 2.67, 8.06], "O48": [5.39, 4.92, 1.01], "O49": [9.62, 3.59, 10.44], "O50": [6.78, 3.88, 3.09], "O51": [9.83, 5.87, 9.06], "O52": [6.67, 6.44, 2.63], "O53": [2.02, 3.88, 3.31], "O54": [6.73, 1.18, 6.71], "O55": [2.93, 9.96, 7.92], "O56": [6.09, 7.11, 11.06], "O57": [4.26, 7.54, 2.4], "O58": [2.06, 6.27, 2.49], "O59": [3.76, 0.11, 2.95], "O60": [8.78, 6.82, 6.79], "O61": [7.9, 4.72, 0.89], "O62": [6.95, 9.66, 11.48], "O63": [6.14, 9.01, 7.02], "O64": [4.24, 1.04, 7.07], "O65": [9.13, 6.36, 4.19], "O66": [6.45, 9.67, 2.68], "O67": [0.09, 3.08, 1.82], "O68": [2.95, 4.62, 8.71], "O69": [2.01, 8.18, 0.84], "O70": [1.51, 8.06, 6.86], "Si71": [2.51, 9.27, 6.49], "Si72": [5.29, 8.89, 5.67], "Si73": [1.54, 2.6, 2.43], "Si74": [11.56, 1.11, 4.63], "Si75": [6.72, -0.16, 4.16], "Si76": [0.34, 9.4, 4.43], "Si77": [10.49, 4.37, 9.31], "Si78": [3.0, 7.06, 1.46], "Si79": [7.26, 8.17, 10.78], "Si80": [9.61, -0.23, 3.99], "Si81": [10.37, 1.9, 1.97], "Si82": [0.77, 6.97, 5.93], "Si83": [4.51, 4.57, 8.3], "Si84": [0.61, 8.67, 1.5], "Si85": [8.27, 3.31, 0.14], "Si86": [5.83, 2.75, 3.75], "Si87": [5.39, 4.93, 5.53], "Si88": [6.72, 4.99, 1.93], "Si89": [8.46, 5.8, 5.57], "Si90": [2.5, 1.51, 10.84], "Si91": [2.34, -0.09, 3.72], "Si92": [1.65, 3.8, 9.18], "Si93": [5.25, 5.72, 11.05], "Si94": [8.2, 0.55, 6.51], "Si95": [1.43, 5.33, 3.64], "Si96": [11.58, -0.48, 11.16], "Si97": [4.25, 0.28, 8.54], "Si98": [6.59, 3.53, 9.15], "Si99": [11.54, 2.0, 7.51], "Si100": [5.68, 1.1, 10.53], "Si101": [7.59, 9.44, 1.58], "Si102": [9.94, 10.1, 8.23], "Si103": [10.06, 6.89, 7.78], "Si104": [6.86, 9.72, 8.29], "Si105": [5.33, 6.9, 3.45], "Si106": [5.42, 2.12, 6.72], "Si107": [4.08, 1.36, 1.93], "Si108": [10.67, 6.61, 3.7], "Si109": [9.84, 8.48, 1.32], "Nb110": [9.06, 3.33, 7.1]}}, "gap_in_hse06_ev": 5.33, "gap_in_r2scan_ev": 4.35, "levels": [{"charges": "+1/0", "above_valence_edge_in_hse06_ev": 2.41, "below_conduction_edge_in_hse06_ev": 2.92, "above_valence_edge_in_r2scan_ev": 1.88}, {"charges": "0/−1", "above_valence_edge_in_hse06_ev": 4.55, "below_conduction_edge_in_hse06_ev": 0.77, "above_valence_edge_in_r2scan_ev": 3.89}], "vertical_levels": [{"from_charge": "+1", "to_charge": "0", "above_valence_edge_in_hse06_ev": 3.61, "below_conduction_edge_in_hse06_ev": 1.71}, {"from_charge": "0", "to_charge": "+1", "above_valence_edge_in_hse06_ev": 1.23, "below_conduction_edge_in_hse06_ev": 4.1}, {"from_charge": "0", "to_charge": "−1", "above_valence_edge_in_hse06_ev": 5.82, "below_conduction_edge_in_hse06_ev": -0.5, "notes_on_hse06": ["Here it lies within the conduction band."]}, {"from_charge": "−1", "to_charge": "0", "above_valence_edge_in_hse06_ev": 3.18, "below_conduction_edge_in_hse06_ev": 2.14}], "u_by_charge_in_hse06_ev": {"0": 2.15}, "states_in_hse06": [{"charge": "+1", "unpaired_electrons": 0, "lowest_of_the_charges_tried_at_fermi_levels": "below 2.41 eV", "formation_energy_in_r2scan_ev": 0.43, "correction_included_in_hse06_ev": 0.5, "bonds_of_the_added_Nb": "O at 1.83, O at 1.87, O at 1.88, N at 1.89, O at 2.33 Å", "unpaired_electrons_tried_in_either_method": [0], "starts": {"HSE06": 1, "r²SCAN": 7}, "largest_force_ev_per_angstrom": 0.009, "relaxed_positions_of_atoms_that_moved_over_0.15_angstrom": {"N12": [10.4, 3.13, 8.01], "N17": [5.44, 4.94, 9.65], "O24": [7.75, 3.88, 8.36], "O28": [9.11, 4.37, 5.68], "O38": [9.42, 1.52, 6.28], "O54": [7.1, 1.56, 6.79], "O64": [4.53, 0.94, 7.06], "Si94": [8.3, 0.38, 6.47], "Si98": [6.43, 3.56, 9.31], "Nb110": [8.81, 3.14, 7.0]}}, {"charge": "0", "unpaired_electrons": 1, "carriers": "on or beside the defect", "lowest_of_the_charges_tried_at_fermi_levels": "above 2.41 eV and below 4.55 eV", "formation_energy_in_r2scan_ev": 2.31, "bonds_of_the_added_Nb": "O at 1.85, N at 1.96, O at 1.98, O at 1.99, O at 2.31 Å", "atoms_with_most_spin": [{"atom": "Nb110", "spin": 0.78}], "unpaired_electrons_tried_in_either_method": [1], "starts": {"HSE06": 1, "r²SCAN": 9}, "largest_force_ev_per_angstrom": 0.019, "relaxed_positions_of_atoms_that_moved_over_0.15_angstrom": {"N12": [10.35, 3.13, 8.0], "N17": [5.39, 4.91, 9.66], "O22": [11.22, 0.24, 7.83], "O24": [7.81, 3.98, 8.49], "O28": [9.12, 4.4, 5.55], "O38": [9.54, 1.47, 6.41], "O47": [1.16, 2.53, 8.07], "O54": [7.13, 1.53, 6.78], "O64": [4.54, 0.95, 7.05], "O65": [9.11, 6.53, 4.12], "O68": [2.84, 4.53, 8.53], "Si92": [1.56, 3.7, 9.1], "Si94": [8.37, 0.39, 6.5], "Si98": [6.48, 3.59, 9.3], "Si99": [11.41, 1.86, 7.45], "Si106": [5.57, 2.16, 6.76], "Nb110": [8.73, 3.2, 6.91]}}, {"charge": "−1", "unpaired_electrons": 2, "carriers": "on or beside the defect", "lowest_of_the_charges_tried_at_fermi_levels": "above 4.55 eV", "formation_energy_in_r2scan_ev": 6.2, "correction_included_in_hse06_ev": 0.22, "bonds_of_the_added_Nb": "O at 1.93, O at 2.01, N at 2.02, O at 2.05 Å", "atoms_with_most_spin": [{"atom": "Nb110", "spin": 1.51}], "other_minima": [{"uncorrected_energy_over_this_in_hse06_ev": 0.35, "unpaired_electrons": 0}], "unpaired_electrons_tried_in_either_method": [0, 2], "starts": {"HSE06": 2, "r²SCAN": 15}, "largest_force_ev_per_angstrom": 0.012, "relaxed_positions_of_atoms_that_moved_over_0.15_angstrom": {"N1": [8.34, 10.32, 7.69], "N12": [10.42, 3.06, 8.13], "N17": [5.39, 4.89, 9.67], "O22": [11.22, 0.21, 7.79], "O24": [7.9, 4.13, 8.64], "O28": [9.09, 4.4, 5.35], "O38": [9.42, 1.56, 6.41], "O47": [1.22, 2.47, 8.11], "O49": [9.71, 3.55, 10.6], "O54": [6.87, 1.15, 6.68], "O60": [8.85, 6.65, 6.77], "O65": [9.1, 6.64, 4.1], "O68": [2.89, 4.46, 8.51], "Si89": [8.47, 5.87, 5.4], "Si92": [1.6, 3.68, 9.1], "Si94": [8.32, 0.43, 6.49], "Si98": [6.56, 3.61, 9.3], "Si99": [11.43, 1.85, 7.52], "Si106": [5.58, 2.11, 6.76], "Nb110": [8.81, 3.39, 6.96]}}], "notes_on_the_results": {"warnings": ["HSE06 often shares a hole between two O in silica, as at five of our six sites of Al there, where spin resonance finds it on one."]}}